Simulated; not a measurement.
{"material": "Ge/Hg₀.₃₁₂₅Mg₀.₆₈₇₅S on Ge(110)", "family": "junctions between semiconductors of different families", "design": {"substrate": "Ge", "face": "110", "first": "Ge", "second": "Hg0.3125Mg0.6875S"}, "junction": "Ge/Hg₀.₃₁₂₅Mg₀.₆₈₇₅S on Ge(110)", "substrate": "Ge", "face": "110", "method": "VASP. Each layer is strained to the substrate's lattice and relaxed in r²SCAN+rVV10. Its band edges are HSE06's, plus the shift that spin–orbit coupling gives the valence edge in r²SCAN. A superlattice of the two, relaxed in r²SCAN, lines them up. An alloy's conduction edge is the centre of its lowest unfolded valley. Its valence edge comes from the centre of its cell's three top levels, split again by the standard three-band formula, with its parents' calculated splitting under this strain and the cell's own strength of spin–orbit coupling.", "check_against_measurements": {"summary": "Against 14 measured junctions between families, the barrier for holes missed by 0.38 eV on average and by up to 0.75. Ten have germanium or its tin alloy as one side, six of them from one laboratory, and all ten steps came out too large in size. Only two join a III–V to a II–VI, and both came out about 0.2 eV too small. The other two, with silicon and copper chloride, came out 0.6 eV too small, and silicon-rich layers were left out of these rules after that was seen. Ten were measured on (001), where the offset depends on the interface's make-up, and all were calculated on (110). Barriers for electrons missed by 0.34 on average, their changes were no better than predicting none, and the gaps weren't scored.", "properties": {"barrier for holes": {"bar": "missed, with values 0.38 eV off on average against a bar of 0.34, though its error in a change is 0.17 where predicting no change has 0.49", "least_change_taken_as_resolved": "0.65 eV"}}, "failed": {"barrier for electrons": "an error in a change of 0.34 eV, against a bar of 0.17 and 0.33 for predicting no change"}}, "limits": "The atoms are at rest and the interfaces abrupt. Each layer is taken as coherent and uniform, whether or not it could be grown so. This method's gaps are mostly too small, by up to about 0.3 eV in cubic III–V compounds, 0.5 in cubic II–VI ones and 0.9 in ZnO, so it can close a narrow gap that is really open. Real interfaces between families mix and dope each other, which is left out. Against the centre of the top levels in cells of 256 atoms, in r²SCAN without spin–orbit coupling, an alloy's valence edge was mostly within 0.04 eV, but up to 0.12 too low in alloys of very unlike anions, whose highest, partly localised level lay up to 0.18 above it. The small cell also mixes the valleys, so the conduction edge can lie 0.3 eV above the cell's lowest level, and is then uncertain by about 0.1.", "definition": "A barrier is the step in energy that a carrier meets in passing from the first layer into the second, as the mean of the superlattice's two interfaces. For electrons it is the second layer's conduction edge less the first's, and for holes the first layer's valence edge less the second's.", "barriers_eV": {"HSE06": {"electrons": -0.232, "holes": 2.026}, "HSE06 with spin–orbit coupling": {"electrons": -0.232, "holes": 2.105}}, "alignment_as_calculated": "of type II, with electrons in the second layer and holes in the first, whose edges lie 0.48 eV apart (within the method's error of touching), though its smaller barrier is near enough to zero for the method's error to change the type", "first_layer": {"material": "Ge", "cell": "four atoms", "unstrained_a_by_Vegards_law_A": 5.65, "mean_strain_in_plane_percent": 0.0, "strain_along_growth_axis_percent": -0.0, "mean_tensile_stress_in_plane_GPa": -0.1, "mean_bond_lengths_A": {"Ge–Ge": 2.447}, "band_gap_eV": {"HSE06": 0.812, "HSE06 with spin–orbit coupling": 0.716}, "HSE06_valleys_above_conduction_edge_eV": {"L": [-0.0, -0.0, 0.0, 0.0], "Γ": [0.09], "Δ": [0.24, 0.24, 0.24], "X": [0.44, 0.44, 0.44]}, "r2SCAN_splitting_of_top_two_valence_bands_eV": 0.0, "structure_before_relaxing": {"cell_A": [[3.995, 0.0, 0.0], [0.0, 5.65, 0.0], [0.0, 0.0, 3.995]], "symbols": ["Ge", "Ge", "Ge", "Ge"], "positions_A": [[0.0, 0.0, 0.999], [0.0, 1.412, 2.996], [1.998, 2.825, 2.996], [1.998, 4.238, 0.999]]}, "structure_after_relaxing": {"cell_A": [[3.995, 0.0, 0.0], [0.0, 5.65, 0.0], [0.0, 0.0, 3.995]], "symbols": ["Ge", "Ge", "Ge", "Ge"], "positions_A": [[0.0, 0.0, 0.999], [0.0, 1.412, 2.996], [1.998, 2.825, 2.996], [1.998, 4.238, 0.999]]}}, "second_layer": {"material": "Hg0.3125Mg0.6875S", "cell": "one special quasirandom structure of 32 atoms", "unstrained_a_by_Vegards_law_A": 5.729, "mean_strain_in_plane_percent": -1.38, "strain_along_growth_axis_percent": 1.35, "mean_tensile_stress_in_plane_GPa": -1.1, "mean_bond_lengths_A": {"Hg–S": 2.547, "Mg–S": 2.437}, "band_gap_eV": {"HSE06": 2.606, "HSE06 with spin–orbit coupling": 2.59}, "HSE06_valleys_above_conduction_edge_eV": {"Γ": [0.0], "L": [1.93, 1.54, 1.29, 1.32], "X": [1.69, 1.69, 1.65], "Δ": [1.84, 1.84, 1.76]}, "splitting_of_top_two_valence_bands_from_its_parents_under_this_strain_eV": 0.062, "small_cells_own_highest_level_above_the_valence_edge_eV": 0.04, "structure_before_relaxing": {"cell_A": [[7.99, 0.0, 0.0], [0.0, 11.3, 0.0], [0.0, 0.0, 8.17]], "symbols": ["Hg", "S", "Mg", "S", "Hg", "S", "Hg", "S", "Mg", "S", "Hg", "S", "Mg", "S", "Mg", "S", "Hg", "S", "Mg", "S", "Mg", "S", "Mg", "S", "Mg", "S", "Mg", "S", "Mg", "S", "Mg", "S"], "positions_A": [[0.0, 0.0, 1.021], [0.0, 1.412, 3.064], [1.998, 2.825, 3.064], [1.998, 4.238, 1.021], [0.0, 0.0, 5.106], [0.0, 1.412, 7.149], [1.998, 2.825, 7.149], [1.998, 4.238, 5.106], [0.0, 5.65, 1.021], [0.0, 7.062, 3.064], [1.998, 8.475, 3.064], [1.998, 9.888, 1.021], [0.0, 5.65, 5.106], [0.0, 7.062, 7.149], [1.998, 8.475, 7.149], [1.998, 9.888, 5.106], [3.995, 0.0, 1.021], [3.995, 1.412, 3.064], [5.993, 2.825, 3.064], [5.993, 4.238, 1.021], [3.995, 0.0, 5.106], [3.995, 1.412, 7.149], [5.993, 2.825, 7.149], [5.993, 4.238, 5.106], [3.995, 5.65, 1.021], [3.995, 7.062, 3.064], [5.993, 8.475, 3.064], [5.993, 9.888, 1.021], [3.995, 5.65, 5.106], [3.995, 7.062, 7.149], [5.993, 8.475, 7.149], [5.993, 9.888, 5.106]]}, "structure_after_relaxing": {"cell_A": [[7.99, 0.0, 0.0], [0.0, 11.3, 0.0], [0.0, 0.0, 8.212]], "symbols": ["Hg", "S", "Mg", "S", "Hg", "S", "Hg", "S", "Mg", "S", "Hg", "S", "Mg", "S", "Mg", "S", "Hg", "S", "Mg", "S", "Mg", "S", "Mg", "S", "Mg", "S", "Mg", "S", "Mg", "S", "Mg", "S"], "positions_A": [[-0.027, 0.017, 1.023], [-0.013, 1.506, 3.083], [1.999, 2.854, 3.079], [2.001, 4.307, 1.113], [-0.052, -0.028, 5.121], [-0.052, 1.483, 7.173], [2.021, 2.962, 7.16], [2.019, 4.338, 5.019], [-0.019, 5.667, 1.021], [-0.094, 6.977, 3.081], [2.012, 8.41, 3.117], [1.997, 9.784, 0.971], [-0.003, 5.673, 5.132], [-0.011, 7.016, 7.18], [1.998, 8.393, 7.185], [2.058, 9.85, 5.223], [3.989, 0.07, 1.045], [4.002, 1.473, 3.166], [5.989, 2.904, 3.08], [5.993, 4.227, 1.021], [3.994, 0.022, 5.132], [4.069, 1.431, 7.112], [5.991, 2.908, 7.185], [6.015, 4.236, 5.138], [4.021, 5.66, 1.012], [4.102, 6.954, 3.071], [5.99, 8.47, 3.084], [5.97, 9.737, 1.026], [4.051, 5.673, 5.133], [4.004, 7.005, 7.182], [5.99, 8.442, 7.184], [5.881, 9.778, 5.135]]}}, "superlattice_before_relaxing": {"cell_A": [[7.99, 0.0, 0.0], [0.0, 11.3, 0.0], [0.0, 0.0, 32.404]], "symbols": ["Ge", "Ge", "Ge", "Ge", "Ge", "Ge", "Ge", "Ge", "Ge", "Ge", "Ge", "Ge", "Ge", "Ge", "Ge", "Ge", "Ge", "Ge", "Ge", "Ge", "Ge", "Ge", "Ge", "Ge", "Ge", "Ge", "Ge", "Ge", "Ge", "Ge", "Ge", "Ge", "Ge", "Ge", "Ge", "Ge", "Ge", "Ge", "Ge", "Ge", "Ge", "Ge", "Ge", "Ge", "Ge", "Ge", "Ge", "Ge", "Ge", "Ge", "Ge", "Ge", "Ge", "Ge", "Ge", "Ge", "Ge", "Ge", "Ge", "Ge", "Ge", "Ge", "Ge", "Ge", "Hg", "S", "Mg", "S", "Hg", "S", "Hg", "S", "Mg", "S", "Hg", "S", "Mg", "S", "Mg", "S", "Hg", "S", "Mg", "S", "Mg", "S", "Mg", "S", "Mg", "S", "Mg", "S", "Mg", "S", "Mg", "S", "Hg", "S", "Mg", "S", "Hg", "S", "Hg", "S", "Mg", "S", "Hg", "S", "Mg", "S", "Mg", "S", "Hg", "S", "Mg", "S", "Mg", "S", "Mg", "S", "Mg", "S", "Mg", "S", "Mg", "S", "Mg", "S"], "positions_A": [[7.99, 0.0, 0.999], [7.99, 1.412, 2.996], [1.998, 2.825, 2.996], [1.998, 4.238, 0.999], [7.99, 0.0, 4.994], [7.99, 1.412, 6.992], [1.998, 2.825, 6.992], [1.998, 4.238, 4.994], [7.99, 0.0, 8.989], [7.99, 1.412, 10.987], [1.998, 2.825, 10.987], [1.998, 4.238, 8.989], [7.99, 0.0, 12.984], [7.99, 1.412, 14.982], [1.998, 2.825, 14.982], [1.998, 4.238, 12.984], [7.99, 5.65, 0.999], [7.99, 7.062, 2.996], [1.998, 8.475, 2.996], [1.998, 9.888, 0.999], [7.99, 5.65, 4.994], [7.99, 7.062, 6.992], [1.998, 8.475, 6.992], [1.998, 9.888, 4.994], [7.99, 5.65, 8.989], [7.99, 7.062, 10.987], [1.998, 8.475, 10.987], [1.998, 9.888, 8.989], [7.99, 5.65, 12.984], [7.99, 7.062, 14.982], [1.998, 8.475, 14.982], [1.998, 9.888, 12.984], [3.995, 0.0, 0.999], [3.995, 1.412, 2.996], [5.993, 2.825, 2.996], [5.993, 4.238, 0.999], [3.995, 0.0, 4.994], [3.995, 1.412, 6.992], [5.993, 2.825, 6.992], [5.993, 4.238, 4.994], [3.995, 0.0, 8.989], [3.995, 1.412, 10.987], [5.993, 2.825, 10.987], [5.993, 4.238, 8.989], [3.995, 0.0, 12.984], [3.995, 1.412, 14.982], [5.993, 2.825, 14.982], [5.993, 4.238, 12.984], [3.995, 5.65, 0.999], [3.995, 7.062, 2.996], [5.993, 8.475, 2.996], [5.993, 9.888, 0.999], [3.995, 5.65, 4.994], [3.995, 7.062, 6.992], [5.993, 8.475, 6.992], [5.993, 9.888, 4.994], [3.995, 5.65, 8.989], [3.995, 7.062, 10.987], [5.993, 8.475, 10.987], [5.993, 9.888, 8.989], [3.995, 5.65, 12.984], [3.995, 7.062, 14.982], [5.993, 8.475, 14.982], [5.993, 9.888, 12.984], [7.963, 0.017, 17.004], [7.977, 1.506, 19.064], [1.999, 2.854, 19.06], [2.001, 4.307, 17.094], [7.938, 11.272, 21.102], [7.938, 1.483, 23.154], [2.021, 2.962, 23.14], [2.019, 4.338, 21.0], [7.972, 5.667, 17.001], [7.897, 6.977, 19.061], [2.012, 8.41, 19.098], [1.997, 9.784, 16.952], [7.988, 5.673, 21.113], [7.979, 7.016, 23.161], [1.998, 8.393, 23.165], [2.058, 9.85, 21.204], [3.989, 0.07, 17.026], [4.002, 1.473, 19.147], [5.989, 2.904, 19.061], [5.993, 4.227, 17.002], [3.994, 0.022, 21.113], [4.069, 1.431, 23.093], [5.991, 2.908, 23.165], [6.015, 4.236, 21.118], [4.021, 5.66, 16.993], [4.102, 6.954, 19.051], [5.99, 8.47, 19.065], [5.97, 9.737, 17.006], [4.051, 5.673, 21.114], [4.004, 7.005, 23.163], [5.99, 8.442, 23.165], [5.881, 9.778, 21.116], [7.963, 0.017, 25.215], [7.977, 1.506, 27.275], [1.999, 2.854, 27.272], [2.001, 4.307, 25.305], [7.938, 11.272, 29.314], [7.938, 1.483, 31.366], [2.021, 2.962, 31.352], [2.019, 4.338, 29.211], [7.972, 5.667, 25.213], [7.897, 6.977, 27.273], [2.012, 8.41, 27.31], [1.997, 9.784, 25.163], [7.988, 5.673, 29.325], [7.979, 7.016, 31.373], [1.998, 8.393, 31.377], [2.058, 9.85, 29.416], [3.989, 0.07, 25.237], [4.002, 1.473, 27.359], [5.989, 2.904, 27.273], [5.993, 4.227, 25.214], [3.994, 0.022, 29.324], [4.069, 1.431, 31.304], [5.991, 2.908, 31.377], [6.015, 4.236, 29.33], [4.021, 5.66, 25.204], [4.102, 6.954, 27.263], [5.99, 8.47, 27.276], [5.97, 9.737, 25.218], [4.051, 5.673, 29.326], [4.004, 7.005, 31.375], [5.99, 8.442, 31.376], [5.881, 9.778, 29.327]]}, "superlattice_after_relaxing": {"cell_A": [[7.99, 0.0, 0.0], [0.0, 11.3, 0.0], [0.0, 0.0, 32.404]], "symbols": ["Ge", "Ge", "Ge", "Ge", "Ge", "Ge", "Ge", "Ge", "Ge", "Ge", "Ge", "Ge", "Ge", "Ge", "Ge", "Ge", "Ge", "Ge", "Ge", "Ge", "Ge", "Ge", "Ge", "Ge", "Ge", "Ge", "Ge", "Ge", "Ge", "Ge", "Ge", "Ge", "Ge", "Ge", "Ge", "Ge", "Ge", "Ge", "Ge", "Ge", "Ge", "Ge", "Ge", "Ge", "Ge", "Ge", "Ge", "Ge", "Ge", "Ge", "Ge", "Ge", "Ge", "Ge", "Ge", "Ge", "Ge", "Ge", "Ge", "Ge", "Ge", "Ge", "Ge", "Ge", "Hg", "S", "Mg", "S", "Hg", "S", "Hg", "S", "Mg", "S", "Hg", "S", "Mg", "S", "Mg", "S", "Hg", "S", "Mg", "S", "Mg", "S", "Mg", "S", "Mg", "S", "Mg", "S", "Mg", "S", "Mg", "S", "Hg", "S", "Mg", "S", "Hg", "S", "Hg", "S", "Mg", "S", "Hg", "S", "Mg", "S", "Mg", "S", "Hg", "S", "Mg", "S", "Mg", "S", "Mg", "S", "Mg", "S", "Mg", "S", "Mg", "S", "Mg", "S"], "positions_A": [[7.987, 0.094, 1.067], [7.98, 1.674, 2.955], [2.003, 3.059, 3.064], [2.007, 4.516, 1.129], [7.999, 0.262, 4.964], [7.998, 1.679, 6.959], [2.005, 3.089, 7.027], [2.004, 4.494, 5.034], [7.995, 0.259, 8.945], [7.994, 1.668, 10.935], [2.002, 3.078, 11.016], [2.004, 4.504, 9.021], [7.993, 0.243, 12.908], [7.991, 1.653, 14.876], [2.002, 3.028, 14.903], [2.001, 4.56, 12.98], [7.926, 5.796, 1.076], [7.986, 7.364, 2.978], [2.001, 8.768, 2.984], [1.995, 10.0, 0.882], [7.995, 5.905, 4.961], [7.997, 7.32, 6.966], [2.003, 8.735, 7.003], [2.002, 10.143, 5.002], [7.994, 5.914, 8.972], [7.995, 7.334, 10.963], [2.002, 8.744, 11.013], [2.003, 10.15, 9.003], [7.995, 5.968, 12.98], [7.995, 7.157, 15.104], [1.998, 8.563, 14.958], [1.999, 10.134, 13.046], [4.005, 0.083, 1.038], [4.015, 1.671, 2.932], [5.997, 3.108, 2.999], [5.989, 4.317, 0.88], [3.999, 0.26, 4.949], [4.0, 1.675, 6.952], [5.998, 3.087, 7.003], [5.997, 4.494, 5.006], [4.002, 0.259, 8.945], [4.0, 1.666, 10.941], [5.997, 3.081, 11.009], [5.997, 4.499, 9.006], [3.999, 0.239, 12.917], [4.001, 1.647, 14.892], [5.995, 3.03, 14.894], [5.995, 4.565, 12.974], [4.067, 5.807, 1.094], [4.012, 7.374, 2.988], [6.001, 8.786, 3.01], [6.002, 9.981, 0.889], [4.001, 5.907, 4.963], [4.0, 7.321, 6.968], [5.998, 8.733, 7.011], [6.0, 10.156, 5.022], [4.002, 5.915, 8.973], [4.001, 7.336, 10.961], [5.999, 8.745, 11.027], [5.999, 10.147, 9.012], [3.997, 5.968, 12.975], [3.993, 7.161, 15.095], [5.994, 8.557, 14.976], [5.997, 10.134, 13.064], [7.954, 0.077, 16.789], [7.98, 1.253, 19.129], [2.011, 2.549, 19.094], [2.0, 4.028, 17.04], [7.944, 11.016, 21.138], [7.93, 1.227, 23.193], [2.023, 2.687, 23.109], [1.997, 4.092, 20.984], [7.984, 5.479, 17.097], [7.898, 6.732, 19.157], [2.013, 8.182, 19.018], [1.999, 9.704, 16.983], [7.958, 5.398, 21.183], [7.975, 6.753, 23.204], [1.99, 8.136, 23.148], [2.049, 9.566, 21.188], [4.021, 0.115, 16.846], [3.995, 1.195, 19.242], [5.971, 2.571, 19.132], [5.99, 4.012, 17.038], [3.989, -0.285, 21.152], [4.064, 1.153, 23.114], [5.973, 2.632, 23.162], [5.989, 3.982, 21.134], [4.001, 5.477, 17.076], [4.1, 6.708, 19.141], [5.991, 8.219, 19.045], [5.987, 9.637, 17.045], [4.022, 5.401, 21.181], [3.99, 6.746, 23.206], [5.98, 8.159, 23.143], [5.891, 9.504, 21.112], [7.958, -0.23, 25.269], [7.975, 1.259, 27.319], [2.003, 2.596, 27.24], [1.997, 4.041, 25.283], [7.957, 11.055, 29.4], [7.993, 1.277, 31.456], [2.06, 2.992, 31.579], [1.999, 4.037, 29.179], [7.96, 5.384, 25.233], [7.887, 6.69, 27.298], [2.008, 8.111, 27.214], [1.996, 9.542, 25.129], [7.981, 5.351, 29.328], [7.984, 6.85, 31.345], [1.993, 8.288, 31.33], [2.048, 9.593, 29.302], [4.011, -0.199, 25.266], [3.995, 1.211, 27.381], [5.972, 2.622, 27.238], [5.979, 3.959, 25.203], [3.976, -0.252, 29.332], [4.012, 1.173, 31.349], [5.97, 2.623, 31.295], [5.989, 3.964, 29.279], [4.012, 5.39, 25.233], [4.106, 6.677, 27.299], [5.991, 8.189, 27.235], [5.981, 9.465, 25.192], [4.001, 5.358, 29.338], [3.995, 6.846, 31.363], [5.988, 8.308, 31.296], [5.891, 9.561, 29.228]]}, "run_times": ["r²SCAN+rVV10 relaxation of a strained layer in VASP, 2 runs (4 to 32 atoms): 65 to 3,861 s each on 16 vCPUs (Intel Xeon).", "r²SCAN and HSE06 levels of a strained layer in VASP, 2 runs (4 to 32 atoms): 246 to 1,511 s each on 16 vCPUs (AMD EPYC, Intel Xeon).", "r²SCAN levels of a strained layer, without and with spin–orbit coupling, in VASP, 2 runs (4 to 32 atoms): 62 to 521 s each on 16 vCPUs (Intel Xeon).", "r²SCAN relaxation of the superlattice in VASP (128 atoms): 3,669 s on 60 vCPUs (AMD EPYC)."]}